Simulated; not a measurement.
{"formula": "Sc3InN", "space_group": "Pm-3m", "property": "electron–phonon coupling and superconductivity", "method": {"name": "Harmonic phonons and their coupling to the electrons by linear response in r²SCAN, without spin–orbit coupling, and then the isotropic Eliashberg equations, with an assumed μ* of 0.13, the conventional value (arXiv:cond-mat/9604124), which we take at the phonons' root mean square energy", "program": "dft", "known_error": "In our tests on 39 superconductors it gave 0.3 to 5.5 times the measured transition temperature, and typically 1.3 times, on 20 its λ was typically 1.5 times the value inferred from experiment, and a few metals that hardly superconduct, or don't, got transitions of up to 12 K."}, "notes": ["The mesh of phonons stands for a supercell 13 Å wide. The electrons' smearing of 0.4 eV, with which the phonons were calculated, can hide a weak charge-density wave.", "A transition temperature of zero means that none was found down to 0.1 K."], "caution": "Some of these results are doubtful; see the notes after them.", "values": {"electron_phonon_coupling_lambda": 0.17, "lambda_by_the_element_that_moves": {"Sc": 0.13, "In": 0.01, "N": 0.03}, "three_lowest_branches_share_of_lambda_percent": 6, "most_strongly_coupled_share_of_the_zone_that_gives_half_of_lambda_percent": 42, "superconducting_temperature_K": 0.0, "superconducting_temperature_at_other_mu_star_K": {"0.10": 0, "0.16": 0}, "superconducting_temperature_anisotropic_K": 0.0, "sommerfeld_coefficient_with_phonon_enhancement_mJ_per_K2_per_mol_of_formula_units": 6.5, "states_of_both_spins_at_fermi_level_per_eV_per_atom": 0.47, "plasma_energy_eV": 3.0, "root_mean_square_fermi_speed_1e6_m_per_s": 0.36, "coupling_weighted_logarithmic_mean_phonon_energy_meV": 30, "coupling_weighted_root_mean_square_phonon_energy_meV": 35, "lambda_times_mean_square_phonon_energy_meV2": 210, "phonon_energy_below_which_half_of_lambda_lies_meV": 29, "highest_phonon_energy_meV": 61}, "structure": {"cell": {"a": 4.455}, "sites": [["Sc", "3c", 0, 0.5, 0.5], ["In", "1a", 0, 0, 0], ["N", "1b", 0.5, 0.5, 0.5]], "relaxed_in": "r²SCAN", "starting_structure": "a measured one from the Crystallography Open Database"}, "ground_state": {"method": "r²SCAN", "program": "dft", "energy_above_hull_meV_per_atom": 0, "magnetic_order": "none"}, "notes_on_the_results": {"notes": ["With an eighth of the points on the mesh for the Fermi surface, λ comes out 1% higher. The full mesh's density of states is within 3% of the converged one. The phonons' own mesh wasn't refined. The phonons were calculated directly at none of the wavevectors that would double the primitive cell, so an instability there could be missed."]}, "run_times": {"this_property": ["r²SCAN single point, 2 runs (5 atoms): 2 s (5×5×5 k-mesh) and 3 s (11×11×11 k-mesh) on 4 vCPUs.", "r²SCAN relaxation (5 atoms, 500 k-points, 2 steps): 4 s on 4 vCPUs (AMD EPYC).", "r²SCAN DFPT electron–phonon coupling with its ground state, Boltzmann resistivity and Eliashberg equations (5 atoms, 9×9×9 k-mesh, 3×3×3 q-mesh, 22×22×22 fine k- and q-mesh): 11 min on 16 vCPUs (AMD EPYC).", "Together these used 2.9 vCPU-hours."]}}